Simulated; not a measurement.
{"formula": "Ti5CoZn4", "space_group": "P4/mmm", "property": "magnetic ground state among collinear orders", "method": {"name": "r²SCAN", "program": "dft", "known_error": "On metals of V to Ni other than oxides and halides in our tests, it told rightly whether a magnet has a net moment or is an antiferromagnet in 82 of 96, made strong magnets' net moments 14% too large on average, and gave moments to 13 of 22 that have no magnetic order. Its competing phases and elements may have used any of our builds. Put on one zero, their energies agreed within 0.13 meV per atom in nine of ten, but about one magnetic run in fifty ended in another state."}, "notes": ["The moments are spins alone, and a site's is that within a sphere whose radius is about 0.4 of its atom's shortest bond.", "A label such as Ti1 counts that element's sites, in the structure's order.", "The polarisation is averaged over about 0.1 eV.", "Moments that are too large can reverse the polarisation's sign, as they do in iron.", "r²SCAN puts the magnetic metals Cr, Fe and Co too low in energy beside many of their compounds, so one that has been made can seem unstable, most of all where that element is among its competing phases.", "In our tests r²SCAN made most magnetic metals' net moments too large, a few by over half. A weak moment can be several times too large, and even a large one may not be real."], "caution": "Some of these results are doubtful; see the notes after them.", "values": {"magnetic_order": "ferrimagnetic", "kind_of_order_is_decided_in_this_method": true, "net_moment_μB_per_formula_unit": 1.52, "magnetisation_T": 0.12, "site_moments_μB": {"Ti1": 0.74, "Ti2": -0.72, "Ti3": 0.39, "Co": 1.45}, "spin_polarisation_at_fermi_level_percent": 27, "list_of_orders": [{"order": "the ground state's order (spins opposed in none of the Ti1–Ti1 pairs at 2.97 Å, none of the Co–Co pairs at 2.97 Å, all of the Ti1–Ti2 pairs at 3.55 Å and all of the Co–Ti2 pairs at 5.38 Å)", "energy_meV_per_magnetic_atom": 0}, {"order": "spins opposed in none of the Ti1–Ti1 pairs at 2.97 Å, none of the Co–Co pairs at 2.97 Å, none of the Ti1–Ti2 pairs at 3.55 Å and all of the Co–Ti2 pairs at 5.38 Å", "energy_meV_per_magnetic_atom": 32}, {"order": "spins opposed in none of the Ti1–Ti1 pairs at 2.97 Å, all of the Co–Co pairs at 2.97 Å, all of the Ti1–Ti2 pairs at 3.55 Å and half of the Co–Ti2 pairs at 5.38 Å", "energy_meV_per_magnetic_atom": 33}]}, "structure": {"cell": {"a": 2.975, "c": 17.002}, "sites": [["Ti", "1a", 0, 0, 0], ["Ti", "2g", 0, 0, 0.2087], ["Ti", "2g", 0, 0, 0.4129], ["Co", "1d", 0.5, 0.5, 0.5], ["Zn", "2h", 0.5, 0.5, 0.1045], ["Zn", "2h", 0.5, 0.5, 0.3118]], "relaxed_in": "r²SCAN", "starting_structure": "a calculated one from the Alexandria database"}, "ground_state": {"method": "r²SCAN", "program": "dft", "energy_above_hull_meV_per_atom": 28}, "notes_on_the_results": {"notes": ["By their coarse meshes of k-points, the list's energies can be several meV off.", "This is the lowest state found from 11 collinear starts. The list's distances and energies, per magnetic atom, are from rougher runs with fewer k-points, on the structure relaxed from parallel spins. Some spins of a parallel start turned over by themselves, so there is no relaxed parallel state to compare with. The list leaves out further states, from +39 up. The atoms that count as magnetic here are 1/5 of the Ti and all of the Co."]}}